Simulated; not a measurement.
{"formula": "Ta4VMo5", "space_group": "P4/mmm", "property": "orbital make-up of the electronic states", "method": {"name": "r²SCAN, with Löwdin's projections of the states", "program": "our DFT code", "known_error": "In our tests on 61 crystals, our DFT code and VASP agreed within 0.05 eV on a centre and 1 point on a share nine times in ten, but another choice of orbitals often changes a share by 10 to 60% of itself, and typically moves a centre by 0.1 eV, or by 0.3 for an early metal's d and 0.7 for a metal's p."}, "notes": ["Our DFT code projects the states on free atoms' orbitals, made orthogonal by Löwdin's method, and our own script averages over energy, so counts and shares are approximate.", "A shell's centre is the mean energy of the middle 80% of its filled states, over all its element's atoms, and its marks are the means around their 10% and 90% points. Its count includes its share of the bonds, so a formally empty shell has one too.", "Energies are from the Fermi level, and states are counted down to −17 eV. A shell may have gaps between its marks, so its centre is a mean and needn't be a level. Weight in a distant band can pull a mark far out, and the centre too.", "Densities of states are of both spins, and are converged to about 5%, except beside narrow peaks and in dips. Those at the Fermi level are averaged over about 0.1 eV, so beside a steep edge they take in its tail.", "The rest of the states lies in shells that aren't named, such as most elements' outer s, or in no orbital, as between the atoms. Most metals' empty p shells aren't projected on, so their neighbours' counts and shares take in part of that weight.", "These states are calculated without spin–orbit coupling, which would split Ta 5d."], "values": {"filled_shells": {"Ta 5d": {"electrons_per_atom": 3.9, "centre_eV": -2.1, "lower_mark_eV": -4.0, "upper_mark_eV": -0.5}, "V 3d": {"electrons_per_atom": 3.8, "centre_eV": -1.43, "lower_mark_eV": -3.2, "upper_mark_eV": -0.3}, "Mo 4d": {"electrons_per_atom": 5.3, "centre_eV": -2.0, "lower_mark_eV": -3.9, "upper_mark_eV": -0.5}}, "states_at_the_fermi_level_per_eV_per_atom": 0.64, "mean_states_per_eV_per_atom_in_ranges_from_the_fermi_level": {"−1.5 to 0 eV": 1.32, "−0.3 to 0 eV": 0.94, "0 to 0.3 eV": 0.53, "0 to 1.5 eV": 0.44}, "shares_at_the_fermi_level_percent": {"Mo 4d": 47, "Ta 5d": 23, "V 3d": 12, "the rest": 18}, "states_at_the_fermi_level_per_eV_per_atom_of_its_element": {"Ta 5d": 0.37, "V 3d": 0.75, "Mo 4d": 0.6}}, "structure": {"cell": {"a": 3.189, "c": 15.921}, "sites": [["Ta", "2g", 0, 0, 0.1956], ["Ta", "2g", 0, 0, 0.3984], ["V", "1a", 0, 0, 0], ["Mo", "1d", 0.5, 0.5, 0.5], ["Mo", "2h", 0.5, 0.5, 0.0936], ["Mo", "2h", 0.5, 0.5, 0.2966]], "relaxed_in": "r²SCAN", "starting_structure": "a calculated one from the Alexandria database"}, "ground_state": {"method": "r²SCAN", "program": "our DFT code", "energy_above_hull_meV_per_atom": 31, "magnetic_order": "none"}, "notes_on_the_results": {"notes": ["Within 1.5 eV of the Fermi level the density of states, per eV and atom and averaged over about 0.1 eV, is highest (1.85) at −0.65 eV. It stays above half of that from −2.38 to −0.12 eV, which reaches beyond those 1.5 eV. Within 1.5 eV of the Fermi level it is lowest (0.29) at +1.20 eV."]}, "run_times": {"this_property": ["Our DFT code, r²SCAN single point with density of states (10 atoms, 363 k-points, 2,205-point k-mesh for the density of states): 17 s on 16 vCPUs (AMD EPYC)."]}}